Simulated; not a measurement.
{"formula": "Co2PdSn4", "space_group": "R-3m", "property": "electric field gradients and quadrupole couplings", "method": {"name": "r²SCAN", "program": "our DFT code", "known_error": "In our tests on 74 crystals, none a known magnet or with a U, 83 quadrupole couplings lay typically 10% from the measured ones, but small ones can be far off, and in four salts with nearly degenerate d orbitals Fe's Mössbauer splittings were mostly 1.6 to 3 times too large."}, "notes": ["The gradients are for atoms at rest. Vzz is the tensor's principal value of largest size. A coupling is the size of eQVzz/h, for the isotope's tabulated quadrupole moment Q (Stone, IAEA, INDC(NDS)-0833, 2021). A site's number counts its element's sites in the structure's order.", "Spin–orbit coupling is left out, which can move the gradients at and beside Sn. In our tests it moved some heavy elements' by next to nothing, and Bi's in Bi₂Se₃ by over half.", "The gradient at Pd is what is left of large parts that cancel. In our repeats of gradients over 0.3 × 10²¹ V/m² that passed our other checks, our DFT code's and VASP's sizes differed by over a quarter at 3 of 36 sites of Pd and 12 of 55 of Pt.", "The gradients are those of the magnetic state, whose order, uneven filling of the orbitals or slight distortion can give a site a gradient or an asymmetry that the structure's symmetry forbids. Where it makes a site's atoms differ, the largest is given. An NQR line leaves out the hyperfine field of that order, which would split it.", "The remaining notes are on the crystal's structure and ground state.", "r²SCAN puts the magnetic metals Cr, Fe and Co too low in energy beside many of their compounds, so one that has been made can seem unstable, most of all where that element is among its competing phases. r²SCAN puts grey tin, the reference for Sn, about 0.1 eV per atom too far below white tin, the metal (against the real difference in Mehl et al., arXiv:2010.07168). So a metal's formation energy can be about 0.1 eV too high for each Sn atom, as our fit to measured intermetallics also finds, with a wide scatter. That changes its energy above the hull only where elemental Sn is a competing phase."], "caution": "Some of these results are doubtful; see the notes after them.", "values": {"sites": {"Co": {"Vzz_1e21_V_per_m2": -2.84, "asymmetry": 0.03, "Vzz_axis": "along c (along its bonds to Pd and Sn)", "isotope": "59Co", "quadrupole_coupling_size_MHz": 28.9, "highest_NQR_line_MHz": 6.18}, "Pd": {"Vzz_1e21_V_per_m2": -11.1, "asymmetry": 0.01, "isotope": "105Pd", "quadrupole_coupling_size_MHz": 177, "highest_NQR_line_MHz": 53.0}, "Sn1": {"Vzz_1e21_V_per_m2": 1.89, "asymmetry": 0.09}, "Sn2": {"Vzz_1e21_V_per_m2": 10.8, "asymmetry": 0.01}}}, "structure": {"cell": {"a": 4.08, "c": 27.378}, "sites": [["Co", "6c", 0, 0, 0.098], ["Pd", "3a", 0, 0, 0], ["Sn", "6c", 0, 0, 0.199], ["Sn", "6c", 0, 0, 0.3859]], "relaxed_in": "r²SCAN", "starting_structure": "a calculated one from the Alexandria database"}, "ground_state": {"method": "r²SCAN", "program": "our DFT code", "energy_above_hull_meV_per_atom": 97, "magnetic_order": "antiferromagnetic", "kind_of_order_is_decided_in_this_method": false}, "notes_on_the_results": {"notes": ["By Löwdin's projections, Co's d orbitals hold 8.09 electrons, and dxy + dx²−y² − (dxz + dyz)/2 − dz² is +0.02, with z along the axis of Vzz. These counts move charge from anions to cations, so they compare only between sites with like neighbours, and to about 0.03 electron. A positive imbalance makes Vzz more positive, but uneven p orbitals, which aren't counted, often outweigh it.", "At Pd, Sn1 and Sn2, a coarser mesh of k-points may change the gradient by up to a quarter, or by 0.04 × 10²¹ V/m² where it is small.", "The remaining notes are on the crystal's structure and ground state.", "The magnetic order is undecided, since the lowest states are too close to rank with confidence. Only some starts reach its moments, and DFT often gives such a metal moments that the real one lacks, so this one's may not be real."]}, "run_times": {"this_property": ["Our DFT code, r²SCAN single point with electric field gradients, 2 runs (14 atoms, spin-polarised): 43 s (320 k-points) and 92 s (700 k-points) on 16 vCPUs (AMD EPYC).", "Our DFT code, r²SCAN single point (14 atoms, 392 k-points, spin-polarised): 65 s on 16 vCPUs (AMD EPYC).", "Together these used 53 vCPU-minutes."]}}